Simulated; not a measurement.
{"formula": "UBr2Cl2", "space_group": "C2/m", "property": "magnetic ground state among collinear orders", "method": {"name": "r²SCAN+rVV10", "program": "dft", "known_error": "On compounds of Ce, Yb and the actinides in our tests, it told rightly whether a magnet has a net moment or is an antiferromagnet in 29 of 41, and gave moments to 30 of 43 that have no magnetic order. Its competing phases and elements may have used any of our builds. Put on one zero, their energies agreed within 0.13 meV per atom in nine of ten, but about one magnetic run in fifty ended in another state."}, "notes": ["The moments are spins alone, and a site's is that within a sphere whose radius is about 0.4 of its atom's shortest bond.", "A label such as Br1 counts that element's sites, in the structure's order.", "The values with spin–orbit coupling rest on a further run, with no atom moved and the spins started along c. All the others leave it out. A small change in an actinide's spin doesn't show that the coupling matters little.", "A partly filled 5f shell has several states in r²SCAN, and a calculation can end in one that is up to 0.1 eV per atom above the lowest, with another gap and another ranking of the magnetic orders.", "The moments on uranium are the spins alone, without the orbital moment, which opposes the spin and is usually as large or larger. The real moments on uranium, and their order, may be quite different, or they may vanish.", "r²SCAN puts the filled 5f levels of uranium too high and the empty ones too low, so the real gap may be much wider than r²SCAN's, as it was by 1.5 to 2 eV in our tests of three dioxides.", "With spin–orbit coupling a gap in r²SCAN+rVV10 is usually too narrow, so it needn't be nearer the real one than the gap without."], "caution": "Some of these results are doubtful; see the notes after them.", "values": {"magnetic_order": "antiferromagnetic", "kind_of_order_is_decided_in_this_method": false, "net_moment_μB_per_formula_unit": 0.0, "site_moments_μB": {"U": [1.92, -1.92], "Br1": [0.04, -0.04], "Br2": [0.06, -0.06]}, "with_spin_orbit": {"sizes_of_spin_moments_μB": {"U": 1.81}}, "without_it_on_the_same_k_points": {"sizes_of_spin_moments_μB": {"U": 1.92}}, "list_of_orders": [{"order": "the ground state's order (spins opposed in none of the U–U pairs at 4.40 Å, none at 4.50 Å and all at 7.00 Å)", "energy_meV_per_magnetic_atom": -0.3}, {"order": "parallel spins", "energy_meV_per_magnetic_atom": 0}, {"order": "spins opposed in half of the U–U pairs at 4.40 Å, none at 4.50 Å and all at 7.00 Å", "energy_meV_per_magnetic_atom": 0.4}, {"order": "spins opposed in half of the U–U pairs at 4.40 Å, none at 4.50 Å and none at 7.00 Å", "energy_meV_per_magnetic_atom": 0.5}, {"order": "spins opposed in all of the U–U pairs at 4.40 Å, none at 4.50 Å and all at 7.00 Å", "energy_meV_per_magnetic_atom": 1.1}]}, "structure": {"cell": {"a": 10.809, "b": 8.36, "c": 6.999, "beta": 93.23}, "sites": [["U", "4i", 0.2012, 0, 0.4342], ["Br", "4i", 0.0576, 0, 0.7558], ["Br", "4i", 0.3397, 0, 0.1336], ["Cl", "8j", 0.1387, 0.3077, 0.3504]], "relaxed_in": "r²SCAN+rVV10", "starting_structure": "a calculated one, made by putting other elements into a structure from the Materials Project or the Crystallography Open Database and relaxing it with the learned potential PET-OMat"}, "ground_state": {"method": "r²SCAN+rVV10", "program": "dft", "energy_above_hull_meV_per_atom": 6}, "notes_on_the_results": {"notes": ["By their coarse meshes of k-points, the list's energies can be several meV off.", "The magnetic order is undecided, since the lowest states are too close to rank with confidence. One of them has a net moment of 2.0 μB per formula unit, and the values are for another. Spins are parallel out to 6.83 Å, and opposed in all of the U–U pairs at 7.00 Å and in all at 7.27 Å. The spins form (001) layers 0.9 to 6.1 Å apart, two up and two down.", "This is the lowest state found from 18 collinear starts. The list's distances and energies, per U, are from rougher runs with fewer k-points, on the structure relaxed from parallel spins. With the full k-points, and relaxed only where that promised a gain, this state lies 0.3 meV per U below parallel spins. Relaxing this order promised next to no gain, so its structure is the one to which the parallel start relaxed. The gap depends on the order: in r²SCAN+rVV10 and on the same k-points, another state, with a net moment of 2.0 μB per formula unit, has a gap that is 0.07 eV narrower. In the rougher runs, an opposed order at +1.3 meV per U has a gap in r²SCAN+rVV10 that is 0.20 eV wider than parallel spins'. The list leaves out further states, from +1.3 up."]}}